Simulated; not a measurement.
{"title": "On Fe(110) with an adatom, one Fe atom takes 2 Cl and then 1 py", "sort": "ligands on a metal's adatom", "process": "A model of a step in thermal atomic layer etching. Materials and reagents are varied systematically, so this pair needn't be a known or workable etch.", "surface": "Fe(110) with an adatom. The reacting atom is the added Fe. It starts with 4 Fe as neighbours.", "notation": "Each energy is that of its equation's right side less the left, so it's negative where energy is released. What isn't in square brackets is a gas. py is pyridine.", "series": [{"series": "On metals with an adatom, a metal atom takes 2 Cl and then 1 py", "what_changes": "the surface", "here": "Fe(110) with an adatom"}, {"series": "On Fe(110) with an adatom, one Fe atom takes 2 Cl and then 1 of a neutral base", "what_changes": "the ligand", "here": "py"}, {"series": "On Fe(110) with an adatom, one Fe atom takes 2 Cl and then one py after another", "what_changes": "their number", "here": 1}], "method": {"slab": "The slab was cut from the crystal at r²SCAN+rVV10's lattice, with 3 atomic layers, of which the lowest is held at the bulk's places. One further atom sits where the crystal would go on. For this record DFT relaxed all but the 25 held atoms of the slab's 76 (Fe₇₆), in a periodic cell of 14.27 by 12.36 Å at 55° (1.44 nm²) that is 25 Å high.", "dft": "Plane-wave PAW DFT in our DFT code, with a cutoff of 570 eV (around which the plane waves fade out), a 3×3 mesh of k-points centred on Γ, Gaussian smearing of 0.1 eV and a dipole correction. Each gas is one molecule in a box, at the same cutoff. Structures were converged on r²SCAN+rVV10's own forces, to 0.03 eV/Å unless a doubt says otherwise, by our optimiser, in which a learned potential only chooses the next point. Each energy is then a single point with a search for lower electronic states, magnetic ones included. That search keeps the metal's magnetic order.", "search": "Each changed surface was searched with the potential PET-MAD-S 1.6, learned from r²SCAN without spin, with D3(BJ) added, in 144 to 240 relaxations from random starts, short hot dynamics and ligands placed anew. The lowest forms were then annealed and ranked again by a second learned potential, for further starts. Only forms in which every ligand is whole and bonded to the reacting atom, and no other metal atom has moved by over 1.6 Å, were counted. Each ligand also had to be no more than 0.3 Å further from the adatom than from the terrace. Molecules' shapes and spins were searched with the learned potential OrbMol-v2. DFT relaxed the lowest one or few of each, and its own lowest is given. A lower form may exist.", "crystal": "The bulk crystal is Fe in the space group Im-3m, relaxed in r²SCAN+rVV10, with a 23×23×23 mesh of k-points."}, "known_errors": ["This sort of step hasn't been checked against measurements on surfaces.", "A search with twice the effort and another seed led DFT to a form of one of the changed surfaces over 0.1 eV lower in 11 of 46 repeated cases (by up to 1.33 eV). Those repeats were made without any deeper search. On halides, slabs with 1.5 to 2.1 times the atoms changed 12 cases' energies by 0.076 eV on average (2.1% of their mean size), and by at most 0.22. VASP, on the same structures and where it found the same total moments, changed 26 cases' energies by 0.035 eV on average (1.3% of their mean size), and by at most 0.18. A finer k-mesh changed 24 cases' energies by 0.007 eV on average (0.2% of their mean size), and by at most 0.08.", "Molecules and crystals passed our check of the changes between like cases, against measured or tabulated enthalpies, which include the vibrations that these energies lack. r²SCAN+rVV10's mean errors, with their shares of the enthalpies' mean size, were 0.17 eV (5%) for 19 sublimations of halides, 0.10 eV (9%) for 13 gaseous dimers and adducts, 0.31 eV (33%) for 9 gas reactions that each exchange two to four F for Cl (half of it from InF₃ alone) and 0.33 eV (35%) for 4 reactions that form gaseous acetylacetonates. In the first two groups its values mostly lie above the enthalpies. On r²SCAN+rVV10's structures the four shares were 4, 8, 50 and 52% in HSE06-D3(BJ); 11, 10, 39 and 46% in rev-vdW-DF2; 43, 42, 41 and 53% in RPBE; 4, 5, 35 and 24% in ωB97M-V.", "Energies are electronic ones, extrapolated to no smearing, with no zero-point, thermal or entropy terms and no spin–orbit coupling. They hold for this slab and coverage, and the slab's size wasn't varied for this case.", "These are differences between minima. No barrier was calculated, nor any decomposition of the ligands, and each gas is the one written molecule, though some would condense or form larger ones."], "values": [{"quantity": "energy to take up the last ligand", "definition": "[the surface with 2 Cl on its Fe atom] + pyridine → [the surface with 2 Cl and 1 py on its Fe atom]", "eV": {"r²SCAN+rVV10": -3.04, "rev-vdW-DF2": -2.84, "RPBE": -1.02}}, {"quantity": "energy for the atom to leave with its ligands", "definition": "[the surface with 2 Cl and 1 py on its Fe atom] → [the surface without its Fe atom] + FeCl₂(py)", "eV": {"r²SCAN+rVV10": 5.39, "rev-vdW-DF2": 5.06, "RPBE": 2.23}, "agreement": "The 2 methods with dispersion agree on the sign, and span 0.33 eV, or 6% of r²SCAN+rVV10's value. RPBE, without dispersion, has the same sign as r²SCAN+rVV10."}, {"quantity": "energy of the whole removal from this site", "definition": "[the starting surface] + 2 HCl + pyridine → [the surface without its Fe atom] + FeCl₂(py) + H₂", "eV": {"r²SCAN+rVV10": -1.49, "rev-vdW-DF2": -1.17, "RPBE": -1.21}, "agreement": "The 2 methods with dispersion agree on the sign, and span 0.32 eV, or 21% of r²SCAN+rVV10's value. RPBE, without dispersion, has the same sign as r²SCAN+rVV10."}, {"quantity": "energy of the whole removal from the bulk crystal", "definition": "[one Fe atom's share of the bulk crystal] + 2 HCl + pyridine → FeCl₂(py) + H₂", "eV": {"r²SCAN+rVV10": -0.9, "rev-vdW-DF2": -0.33, "RPBE": -0.53}, "agreement": "The 2 methods with dispersion agree on the sign, and span 0.57 eV, or 63% of r²SCAN+rVV10's value. RPBE, without dispersion, has the same sign as r²SCAN+rVV10."}], "notes": ["In the search for the surface with 2 Cl on its Fe atom, the learned potential met a form 0.27 eV below its own lowest, in which a ligand was no longer bonded to the reacting atom, and which DFT didn't calculate. That form was passed over, so the state may be metastable.", "In the search for the surface with 2 Cl and 1 py on its Fe atom, the learned potential met a form 0.68 eV below its own lowest, in which a ligand was no longer bonded to the reacting atom, and which DFT didn't calculate. That form was passed over, so the state may be metastable.", "In the surface with 2 Cl and 1 py on its Fe atom one py has a Bader charge of -1.1, so the surface has reduced it, and it's no longer a plain neutral donor."], "states": {"about": "All of these are r²SCAN+rVV10's, unless a key names another method. An atom's number is its place in the cell, and a bonded neighbour is any atom within about 1.3 times the sum of the covalent radii. Atoms' moments are Hirshfeld's. Where a molecule has no bound empty level, its LUMO is a state of its box. A d band's centre is taken from 10 eV below the Fermi level to 5 eV above. The dipole is the whole cell's, and is positive where its positive end is on top. Numbers differ from state to state. Positions are those of the reacting atom, its ligands and their bonded neighbours, or of the atoms around a vacancy, with the vacuum along +z.", "each": [{"state": "the starting surface", "formula": "Fe₇₆", "bonded_neighbours_Å": {"Fe76": "Fe63 2.33, Fe64 2.33, Fe59 2.61, Fe68 2.61"}, "bonds_that_tie_it_to_the_surface_Å": {"Fe76": [2.33, 2.33, 2.61, 2.61]}, "bader_charges_e": {"Fe76": 0.1}, "moments_muB": {"cell": 213.09, "Fe76": 3.38}, "work_function_eV": 4.7, "d_band_centres_from_the_fermi_level_eV": {"Fe76": -1.51}, "cell's_moment_by_method_muB": {"r²SCAN+rVV10": 213.1, "rev-vdW-DF2": 197.6, "RPBE": 199.4}, "dipole_e_Å": 0.22, "positions_Å": "Fe59 9.99 2.06 10.01; Fe63 8.53 4.04 9.91; Fe64 11.45 4.04 9.91; Fe68 9.99 6.02 10.01; Fe76 9.99 4.03 11.72"}, {"state": "the surface with 2 Cl on its Fe atom", "formula": "Fe₇₆Cl₂", "other_starts_relaxed_by_dft_lie_higher_by_eV": [0.0, 0.09, 0.12, 0.13], "bonded_neighbours_Å": {"Fe76": "Fe64 2.29, Fe59 2.53, Fe63 2.54, Fe68 2.83, Cl77 2.32, Cl78 2.32"}, "bonds_that_tie_it_to_the_surface_Å": {"Fe76": [2.29, 2.53, 2.54, 2.83]}, "ligands'_bonds_to_metal_atoms_Å": ["Cl: Cl77–Fe63 2.59, Cl77–Fe67 2.71, Cl77–Fe68 2.47, Cl77–Fe76 2.32", "Cl: Cl78–Fe55 2.69, Cl78–Fe59 2.51, Cl78–Fe60 2.58, Cl78–Fe76 2.32"], "rise_from_its_starting_place_Å": 0.05, "bader_charges_e": {"Fe76": 0.55, "Cl77": -0.65, "Cl78": -0.65, "sum over the ligands": -1.3}, "moments_muB": {"cell": 212.92, "Fe76": 3.05, "Cl77": 0.15, "Cl78": 0.13}, "work_function_eV": 4.68, "d_band_centres_from_the_fermi_level_eV": {"Fe76": -1.51}, "dipole_e_Å": 0.24}, {"state": "the surface with 2 Cl and 1 py on its Fe atom", "formula": "Fe₇₆C₅H₅NCl₂", "other_starts_relaxed_by_dft_lie_higher_by_eV": [0.16, 0.26, 0.26], "bonded_neighbours_Å": {"Fe76": "N78 2.01, Cl89 2.29, Cl77 2.64, Fe63 2.38, Fe64 2.48, Fe59 2.55, Fe68 2.92"}, "bonds_that_tie_it_to_the_surface_Å": {"Fe76": [2.38, 2.48, 2.55, 2.92]}, "ligands'_bonds_to_metal_atoms_Å": ["Cl: Cl77–Fe58 2.64, Cl77–Fe62 2.50, Cl77–Fe63 2.41, Cl77–Fe76 2.64", "py: N78–Fe59 2.02, N78–Fe76 2.01, C79–Fe54 2.18, C80–Fe54 2.20, C81–Fe75 2.18, C82–Fe55 2.05, C83–Fe55 2.28", "Cl: Cl89–Fe68 2.45, Cl89–Fe76 2.29"], "rise_from_its_starting_place_Å": 0.16, "bader_charges_e": {"Fe76": 0.73, "Cl77": -0.67, "N78": -1.22, "Cl89": -0.65, "sum over the ligands": -2.47}, "moments_muB": {"cell": 211.28, "Fe76": 3.13, "Cl77": 0.15, "N78": -0.02, "Cl89": 0.16}, "work_function_eV": 4.15, "d_band_centres_from_the_fermi_level_eV": {"Fe76": -1.64}, "cell's_moment_by_method_muB": {"r²SCAN+rVV10": 211.3, "rev-vdW-DF2": 195.5, "RPBE": 197.2}, "dipole_e_Å": 0.67, "positions_Å": "Fe54 8.49 0.02 10.01; Fe55 11.49 -0.08 10.04; Fe58 7.08 2.00 10.06; Fe59 10.04 1.97 10.05; Fe62 5.65 4.05 10.06; Fe63 8.58 4.03 9.93; Fe64 11.45 4.05 9.95; Fe68 9.94 6.06 10.09; Fe75 9.92 -1.95 10.09; Fe76 9.91 3.75 11.88; Cl77 7.27 3.84 11.94; N78 10.09 1.75 12.05; C79 9.00 0.84 11.96; C80 9.20 -0.59 12.00; C81 10.56 -1.11 12.00; C82 11.66 -0.19 12.08; C83 11.38 1.21 11.92; H84 8.10 1.22 12.42; H85 8.43 -1.17 12.49; H86 10.72 -2.11 12.41; H87 12.60 -0.49 12.52; H88 12.18 1.91 12.21; Cl89 11.14 5.66 12.19"}, {"state": "pyridine", "formula": "C₅H₅N", "bader_charges_e": {"N1": -1.24}}, {"state": "the surface without its Fe atom", "formula": "Fe₇₅", "other_starts_relaxed_by_dft_lie_higher_by_eV": [0.0, 0.0, 0.0], "moments_muB": {"cell": 209.74}, "work_function_eV": 4.97, "dipole_e_Å": 0.0}, {"state": "FeCl₂(py)", "formula": "FeC₅H₅NCl₂", "bonded_neighbours_Å": {"Fe1": "N4 2.07, Cl3 2.16, Cl2 2.16"}, "bader_charges_e": {"Fe1": 1.2, "Cl2": -0.66, "Cl3": -0.66, "N4": -1.35}, "moments_muB": {"molecule": 4.0, "Fe1": 3.53, "Cl2": 0.18, "Cl3": 0.18}, "homo_lumo_gap_eV": {"r²SCAN+rVV10": 1.48}, "positions_Å": "Fe1 7.73 10.35 8.76; Cl2 6.21 8.82 8.91; Cl3 8.04 12.46 9.05; N4 9.50 9.48 8.13; C5 10.60 10.23 7.96; C6 11.80 9.69 7.54; C7 11.87 8.32 7.29; C8 10.73 7.55 7.46; C9 9.56 8.16 7.88; H10 10.48 11.29 8.18; H11 12.66 10.33 7.42; H12 12.79 7.87 6.96; H13 10.74 6.48 7.28; H14 8.64 7.61 8.04"}, {"state": "HCl", "formula": "HCl", "bonded_neighbours_Å": {"H1": "Cl2 1.28"}, "bader_charges_e": {"H1": 0.29, "Cl2": -0.29}}, {"state": "H₂", "formula": "H₂", "bonded_neighbours_Å": {"H1": "H2 0.74"}, "bader_charges_e": {"H1": 0.0, "H2": 0.0}}]}, "run_times": ["r²SCAN+rVV10 relaxation in our DFT code, with the learned potential PET-OMat choosing the steps, 15 runs (75 to 89 atoms): 467 to 3,104 s each on 32 vCPUs (AMD EPYC, Intel Xeon).", "r²SCAN+rVV10 single point in our DFT code, with a search for lower electronic states, 15 runs (75 to 89 atoms): 394 to 1,068 s each on 32 vCPUs (AMD EPYC, AMD EPYC 9755, Intel Xeon).", "rev-vdW-DF2 single point in our DFT code, with a search for lower electronic states, 4 runs (75 to 89 atoms): 211 to 463 s each on 32 vCPUs (AMD EPYC, Intel Xeon).", "RPBE single point in our DFT code, with a search for lower electronic states, 4 runs (75 to 89 atoms): 184 to 339 s each on 32 vCPUs (AMD EPYC, Intel Xeon).", "search for low forms with the learned potential PET-MAD and D3(BJ), 4 runs (75 to 89 atoms): 949 to 2,132 s each on 16 vCPUs (AMD EPYC, Intel Xeon).", "anneals by molecular dynamics, and relaxations with a learned potential, and not DFT, 3 runs (75 to 89 atoms): 36 to 89 s each on one shared H100.", "search for a molecule's low forms with the learned potential OrbMol-v2, 4 runs (2 to 14 atoms): 9 to 54 s each on 8 vCPUs (AMD EPYC, Intel Xeon).", "r²SCAN+rVV10 relaxation of a molecule in our DFT code, with the learned potential OrbMol-v2 choosing the steps, 4 runs (2 to 14 atoms): 10 to 427 s each on 16 vCPUs (AMD EPYC, Intel Xeon).", "r²SCAN+rVV10 single point of a molecule in our DFT code, with a search for lower electronic states, 3 runs (2 to 11 atoms): 37 to 74 s each on 8 vCPUs (AMD EPYC).", "rev-vdW-DF2 single point of a molecule in our DFT code, with a search for lower electronic states, 3 runs (2 to 11 atoms): 16 to 30 s each on 8 vCPUs (AMD EPYC).", "RPBE single point of a molecule in our DFT code, with a search for lower electronic states, 3 runs (2 to 11 atoms): 8 to 16 s each on 8 vCPUs (AMD EPYC).", "r²SCAN+rVV10 single point of a molecule in our DFT code, with a search for lower electronic states (14 atoms): 249 s on 16 vCPUs (AMD EPYC 9755).", "rev-vdW-DF2 single point of a molecule in our DFT code, with a search for lower electronic states (14 atoms): 162 s on 16 vCPUs (Intel Xeon).", "RPBE single point of a molecule in our DFT code, with a search for lower electronic states (14 atoms): 71 s on 16 vCPUs (Intel Xeon Platinum 8488C).", "r²SCAN+rVV10 single point of the bulk crystal in our DFT code, with a search for lower electronic states (1 atoms): 4 s on 16 vCPUs (AMD EPYC).", "rev-vdW-DF2 single point of the bulk crystal in our DFT code, with a search for lower electronic states (1 atoms): 6 s on 16 vCPUs (AMD EPYC).", "RPBE single point of the bulk crystal in our DFT code, with a search for lower electronic states (1 atoms): 4 s on 16 vCPUs (AMD EPYC)."]}